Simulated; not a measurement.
{"material": "amorphous SiO₂/largely crystalline HfO₂ with an oxide layer of 50% Nb and 50% Tm", "family": "dipole layers between amorphous silica and largely crystalline hafnia", "design": {"dopant": "Tm", "codopant": "Nb", "share": 50}, "added_cations_1e14_per_cm2": {"Nb": 3.63, "Tm": 3.63}, "method": "Learned potentials made this structure. NEP89 quenched the two films, and PET-MAD relaxed them, and then, with every mass set to 25 u, melted the middle of the stack at 5000 K, held it at 3200 K for 4.5 ps, cooled it to 1400 K in 9 ps and then to 100 K, and relaxed it. r²SCAN in our DFT code at 500 eV (PAW, Γ point, dipole correction) then relaxed it for up to 12 steps, towards 0.12 eV/Å. Atoms tagged 0 stayed where the potentials put them, and those tagged 2 moved as one body. The undoped stacks' and crystalline oxides' values were calculated beforehand in our DFT code, with the same PAW files. A threshold shift is the vacuum step of a blank, which is the same stack with a layer of HfO₂, less this stack's. The learned potential is poor for open 4f shells, so it melted Lu in place of Tm, and only the DFT relaxation tells the two apart. There Tm is trivalent, with its 4f electrons held in the core, so their levels are left out of the gap.", "check_against_measurements": "This method missed its check: for six elements, differences between mean shifts were 0.32 V off, where 0.25 was allowed and predicting no change gives 0.44. That supports a large change's direction, and not its size. The other quantities are unchecked. No measured shift was compared for Nb. No measured shift was compared for Tm.", "limits": "There is no silicon channel, gate metal or fixed charge, and the layer was put at the interface by hand. The potentials have no explicit long-range electrostatics. PET-MAD's energies favour large dipoles more than r²SCAN's do, so it probably exaggerates differences between layers. The slab's free faces can set its gap. The melt's height is fixed by an assumed volume for each oxide, which the added thickness mostly repeats.", "note": "This is one small glass. Its step scatters from glass to glass by 0.6 to 1.2 V, depending on the layer, so only the mean of many is a prediction. A state's shares are as our DFT code divides it among the atoms, and another division would give other shares.", "caution": "Some of these results are doubtful; see the notes after them.", "zero_of_the_shifts": "The blank only adds HfO₂ to HfO₂, which should shift nothing, yet its vacuum step lies 0.26 ± 0.05 V from that of the stack with no layer, for an unknown cause. So the zero of these shifts is unsure by about that much, and those from the blank were mostly more negative than the measured ones. This layer's mean shift is negative from the blank and positive from the stack with no layer, so the calculation doesn't show which way it moves a threshold.", "threshold_shift_of_all_cells_V": {"mean": -0.153, "standard_error": 0.073, "cells": 128, "mean_from_the_stack_with_no_layer": 0.112}, "r2SCAN": {"vacuum_step_hafnia_less_silica_eV": -2.198, "slab_gap_eV": 3.735, "highest_filled_state_shares": {"Si": 0.03, "O": 0.96, "Hf": 0.0, "Tm": 0.01, "Nb": 0.0}, "lowest_empty_state_shares": {"Si": 0.01, "O": 0.33, "Hf": 0.03, "Tm": 0.01, "Nb": 0.63}, "threshold_shift_V": -0.107, "largest_force_left_eV_per_angstrom": 0.273, "dopants": {"Nb": {"effective_coordination_number": 4.63, "oxygen_bond_angstrom": 1.913, "share_of_its_oxygens_on_Si": 0.16, "share_of_its_oxygens_on_Hf": 0.58}, "Tm": {"effective_coordination_number": 5.34, "oxygen_bond_angstrom": 2.205, "share_of_its_oxygens_on_Si": 0.47, "share_of_its_oxygens_on_Hf": 0.42}}, "Si_O_Si_bridges": 40, "oxygens_on_one_Si": 16, "O_O_bonds": 0}, "structure_from_the_learned_potentials": {"cell_angstrom": [10.5, 10.5, 30.0], "elements": "Si O Si Si Si O O Si O O Si O O O O O Si O Si O O O O Si O Si Si O O O O Si O O O Si Si Si O O O Si Si Si Si O Si O O O O O O Si O O Si O O O O O O O O O Si O O Si O O Hf Hf O O O O Hf O Hf O O O O O O O Hf O O O O Hf Hf O O O Hf Hf O O Hf Hf O O O Hf O O O O O O O Hf Hf O Hf O O O O O O O O Hf O Hf O Hf Hf O O Hf O Hf O Hf O Hf Hf O O O O O O Tm Nb O O O Nb O O Tm O O Tm O Nb O O O Nb Tm", "tags": "000101000001100001110101011000110100001110110110101011000011010011101011212221211122111211212222122122212211221122212211112211121211211221221111111111111111111111111111", "positions_angstrom": [[4.517, 4.554, 6.438], [3.075, 4.313, 7.132], [4.161, 9.939, 6.455], [9.168, 8.813, 14.142], [8.043, 7.101, 6.521], [3.044, 6.976, 11.065], [4.951, 3.144, 5.782], [3.866, 0.668, 8.936], [1.1, 3.578, 8.798], [8.564, 9.489, 8.887], [5.426, 1.963, 6.799], [9.822, 10.319, 11.197], [1.448, 1.079, 12.44], [9.339, 2.092, 8.527], [1.422, 2.11, 6.691], [8.844, 5.83, 5.924], [1.598, 0.598, 7.272], [9.038, 8.411, 15.706], [5.542, 10.083, 11.324], [7.067, 10.385, 10.828], [9.036, 8.365, 6.583], [8.245, 3.619, 13.1], [6.899, 2.22, 7.364], [1.679, 6.205, 14.868], [2.257, 0.732, 8.75], [4.689, 6.979, 11.061], [8.489, 9.658, 10.497], [7.51, 6.721, 8.019], [4.508, 1.939, 8.153], [8.569, 0.456, 6.63], [2.99, 0.279, 17.245], [9.304, 7.053, 11.728], [5.689, 4.797, 7.545], [5.777, 8.315, 15.69], [2.621, 10.382, 6.236], [6.006, 6.187, 8.317], [9.541, 4.578, 6.64], [8.461, 1.982, 7.145], [3.291, 3.669, 13.13], [5.484, 6.197, 9.869], [8.369, 8.134, 11.01], [9.264, 9.726, 7.42], [3.716, 1.427, 16.388], [10.378, 4.016, 15.655], [1.624, 3.633, 7.245], [1.659, 9.082, 11.878], [0.575, 10.238, 12.289], [5.227, 0.574, 5.984], [9.38, 7.427, 13.305], [0.638, 4.596, 6.381], [5.288, 0.062, 12.84], [5.017, 7.252, 7.597], [10.41, 9.815, 13.742], [1.703, 7.464, 11.873], [9.304, 4.631, 8.274], [4.519, 5.859, 5.447], [5.155, 7.275, 5.97], [0.322, 10.137, 7.464], [7.764, 9.51, 13.809], [5.205, 8.501, 11.138], [6.736, 7.377, 5.586], [0.148, 10.226, 17.658], [4.384, 8.617, 5.549], [4.37, 9.854, 8.095], [0.329, 7.004, 11.135], [0.208, 4.402, 12.543], [9.24, 4.248, 11.983], [8.979, 3.137, 6.123], [4.954, 0.894, 15.471], [10.008, 3.449, 9.159], [4.452, 0.5, 10.445], [7.184, 3.524, 16.606], [3.688, 2.991, 23.032], [2.098, 6.474, 20.372], [8.931, 1.58, 22.547], [3.69, 1.618, 24.507], [1.94, 4.109, 22.73], [7.203, 2.727, 21.06], [0.189, 2.994, 23.028], [5.227, 5.322, 18.315], [5.65, 1.541, 20.378], [0.218, 2.828, 20.912], [5.436, 1.58, 22.546], [3.686, 6.878, 24.478], [5.182, 10.38, 19.353], [7.187, 8.04, 20.817], [8.834, 3.101, 18.998], [1.943, 9.365, 22.718], [5.461, 6.629, 20.332], [10.296, 2.519, 15.022], [7.188, 4.439, 24.551], [0.06, 8.112, 20.912], [3.685, 4.436, 24.553], [0.191, 8.249, 22.999], [5.436, 5.587, 24.116], [8.936, 4.106, 22.736], [5.784, 2.998, 19.046], [3.694, 9.675, 24.537], [8.941, 0.324, 24.124], [1.764, 1.37, 20.454], [5.436, 4.106, 22.741], [0.19, 4.439, 24.545], [7.191, 8.245, 23.003], [0.234, 4.088, 19.15], [0.187, 6.878, 24.47], [5.434, 6.834, 22.524], [3.666, 2.408, 20.596], [7.257, 4.457, 18.384], [5.445, 9.363, 22.721], [1.94, 6.838, 22.52], [7.2, 10.125, 17.186], [3.894, 5.322, 20.566], [7.185, 1.621, 24.508], [0.192, 9.676, 24.537], [0.19, 1.62, 24.498], [8.888, 1.756, 20.475], [3.692, 8.246, 23.0], [7.185, 6.879, 24.479], [7.035, 9.331, 18.962], [3.719, 7.885, 20.711], [9.032, 8.242, 18.786], [5.758, 5.456, 15.21], [8.932, 6.835, 22.521], [7.195, 9.676, 24.542], [7.492, 0.385, 20.138], [9.12, 5.018, 15.538], [10.374, 0.32, 20.338], [1.94, 5.587, 24.109], [2.082, 4.978, 18.906], [7.185, 2.992, 23.034], [0.211, 5.568, 20.618], [6.631, 10.135, 15.316], [8.938, 5.586, 24.111], [7.534, 1.498, 14.86], [7.247, 5.556, 20.179], [5.443, 0.324, 24.125], [1.944, 1.582, 22.545], [8.982, 6.763, 20.336], [8.94, 9.364, 22.719], [1.944, 0.324, 24.123], [1.609, 7.815, 18.86], [3.866, 3.89, 18.906], [9.276, 6.741, 16.72], [5.638, 7.874, 18.656], [1.522, 2.333, 18.767], [7.314, 6.329, 17.223], [8.574, 5.646, 11.508], [1.201, 4.628, 14.899], [2.149, 10.089, 19.773], [3.614, 9.046, 18.567], [5.37, 6.806, 16.671], [3.841, 2.824, 17.18], [3.304, 5.916, 14.99], [5.57, 3.235, 13.969], [0.362, 9.248, 19.208], [5.031, 6.103, 12.426], [0.289, 3.645, 17.147], [0.963, 1.474, 16.813], [9.359, 5.595, 18.501], [9.456, 3.345, 10.649], [4.128, 1.621, 13.539], [0.749, 6.821, 16.012], [7.342, 3.25, 14.78], [1.683, 6.92, 13.407], [2.583, 1.739, 15.171], [3.719, 7.358, 17.166], [4.516, 4.991, 13.838], [1.26, 2.915, 13.418]]}, "structure_after_r2SCAN": {"cell_angstrom": [10.5, 10.5, 30.0], "elements": "Si O Si Si Si O O Si O O Si O O O O O Si O Si O O O O Si O Si Si O O O O Si O O O Si Si Si O O O Si Si Si Si O Si O O O O O O Si O O Si O O O O O O O O O Si O O Si O O Hf Hf O O O O Hf O Hf O O O O O O O Hf O O O O Hf Hf O O O Hf Hf O O Hf Hf O O O Hf O O O O O O O Hf Hf O Hf O O O O O O O O Hf O Hf O Hf Hf O O Hf O Hf O Hf O Hf Hf O O O O O O Tm Nb O O O Nb O O Tm O O Tm O Nb O O O Nb Tm", "tags": "000101000001100001110101011000110100001110110110101011000011010011101011212221211122111211212222122122212211221122212211112211121211211221221111111111111111111111111111", "positions_angstrom": [[4.517, 4.554, 6.438], [3.075, 4.313, 7.132], [4.161, 9.939, 6.455], [9.419, 8.888, 14.098], [8.043, 7.101, 6.521], [3.246, 7.175, 11.076], [4.951, 3.144, 5.782], [3.866, 0.668, 8.936], [1.1, 3.578, 8.798], [8.564, 9.489, 8.887], [5.426, 1.963, 6.799], [9.921, 10.454, 11.077], [1.343, 1.388, 12.394], [9.339, 2.092, 8.527], [1.422, 2.11, 6.691], [8.844, 5.83, 5.924], [1.598, 0.598, 7.272], [9.439, 8.65, 15.724], [5.648, 10.24, 11.288], [7.182, 10.531, 10.807], [9.036, 8.365, 6.583], [9.078, 3.872, 13.293], [6.899, 2.22, 7.364], [2.125, 6.581, 14.753], [2.257, 0.732, 8.75], [4.88, 7.133, 11.067], [8.57, 9.749, 10.485], [7.51, 6.721, 8.019], [4.508, 1.939, 8.153], [8.569, 0.456, 6.63], [3.824, 0.41, 17.45], [9.523, 7.196, 11.747], [5.689, 4.797, 7.545], [6.343, 8.734, 16.188], [2.621, 10.382, 6.236], [6.006, 6.187, 8.317], [9.541, 4.578, 6.64], [8.461, 1.982, 7.145], [3.93, 3.846, 13.38], [5.56, 6.254, 9.882], [8.504, 8.252, 11.11], [9.264, 9.726, 7.42], [4.504, 1.581, 16.615], [11.118, 4.339, 15.783], [1.624, 3.633, 7.245], [1.874, 9.42, 11.699], [0.679, 10.463, 12.152], [5.227, 0.574, 5.984], [9.548, 7.451, 13.357], [0.638, 4.596, 6.381], [5.431, 0.311, 12.764], [5.017, 7.252, 7.597], [10.606, 9.866, 13.574], [1.926, 7.806, 11.805], [9.304, 4.631, 8.274], [4.519, 5.859, 5.447], [5.155, 7.275, 5.97], [0.322, 10.137, 7.464], [7.994, 9.6, 13.92], [5.414, 8.638, 11.141], [6.736, 7.377, 5.586], [0.98, 10.434, 17.801], [4.384, 8.617, 5.549], [4.37, 9.854, 8.095], [0.534, 7.302, 11.144], [0.839, 4.552, 12.179], [9.784, 4.389, 11.926], [8.979, 3.137, 6.123], [5.806, 1.124, 15.743], [10.008, 3.449, 9.159], [4.512, 0.543, 10.403], [7.912, 3.75, 16.697], [4.577, 3.265, 23.156], [3.019, 6.68, 20.515], [9.82, 1.854, 22.671], [4.579, 1.892, 24.631], [2.829, 4.382, 22.854], [8.109, 3.015, 21.176], [1.078, 3.268, 23.152], [6.154, 5.546, 18.511], [6.554, 1.787, 20.514], [1.086, 3.112, 21.033], [6.325, 1.854, 22.67], [4.574, 7.152, 24.602], [6.06, 10.623, 19.506], [8.095, 8.286, 20.966], [9.743, 3.288, 19.025], [2.832, 9.639, 22.842], [6.369, 6.839, 20.495], [10.983, 2.819, 15.198], [8.077, 4.713, 24.675], [0.859, 8.403, 21.035], [4.574, 4.71, 24.677], [1.08, 8.522, 23.123], [6.325, 5.86, 24.24], [9.826, 4.38, 22.86], [6.698, 3.208, 19.165], [4.583, 9.948, 24.661], [9.83, 0.598, 24.248], [2.62, 1.632, 20.566], [6.325, 4.38, 22.865], [1.079, 4.713, 24.669], [8.08, 8.519, 23.127], [1.11, 4.348, 19.214], [1.076, 7.152, 24.594], [6.323, 7.107, 22.648], [4.535, 2.652, 20.684], [8.17, 4.694, 18.469], [6.334, 9.637, 22.846], [2.829, 7.112, 22.644], [8.217, 10.424, 17.481], [4.801, 5.55, 20.745], [8.074, 1.894, 24.632], [1.081, 9.95, 24.661], [1.079, 1.894, 24.622], [9.772, 2.027, 20.59], [4.581, 8.52, 23.124], [8.074, 7.153, 24.603], [7.881, 9.579, 19.193], [4.594, 8.123, 20.86], [9.903, 8.409, 18.859], [6.188, 5.879, 15.38], [9.821, 7.109, 22.645], [8.084, 9.949, 24.666], [8.368, 0.634, 20.355], [9.842, 5.301, 15.863], [11.248, 0.572, 20.489], [2.829, 5.86, 24.233], [2.992, 5.139, 19.101], [8.074, 3.266, 23.158], [1.103, 5.833, 20.711], [7.458, 10.321, 15.688], [9.827, 5.86, 24.235], [8.262, 1.631, 14.907], [8.145, 5.783, 20.311], [6.332, 0.598, 24.25], [2.833, 1.856, 22.669], [9.87, 6.986, 20.455], [9.829, 9.637, 22.843], [2.832, 0.598, 24.247], [2.479, 8.049, 19.044], [4.796, 4.115, 19.066], [10.006, 7.132, 16.911], [6.495, 8.108, 18.878], [2.214, 2.496, 18.865], [8.101, 6.561, 17.37], [8.972, 5.719, 11.48], [1.644, 5.002, 14.703], [3.024, 10.331, 19.945], [4.482, 9.23, 18.741], [6.153, 7.043, 16.927], [4.624, 2.979, 17.415], [3.738, 6.313, 14.808], [6.374, 3.625, 14.125], [1.253, 9.509, 19.372], [5.361, 6.31, 12.431], [1.326, 4.033, 17.178], [1.711, 1.739, 16.9], [10.194, 5.814, 18.618], [9.594, 3.368, 10.694], [5.012, 1.946, 13.843], [1.36, 7.182, 16.028], [8.139, 3.403, 14.899], [1.936, 7.375, 13.375], [3.388, 1.888, 15.389], [4.484, 7.335, 17.517], [5.061, 5.297, 13.95], [1.781, 3.168, 13.331]]}, "notes_on_the_results": {"known_limit": "Where our DFT code holds a lanthanide's 4f shell in the core, it uses pslibrary's PAW files with an added f projector. That projector was set by agreement with VASP, so a repeat in VASP isn't wholly independent. "}, "run_times": ["melt and quench of 2 cells with the learned potential PET-MAD, 64 runs (168 atoms): 2,195 to 6,364 s each on 4 vCPUs (AMD EPYC, Intel Xeon).", "r²SCAN relaxation in our DFT code, 128 runs (168 atoms): 156 to 834 s each on 16 vCPUs (AMD EPYC, Intel Xeon).", "HSE06 single point in our DFT code, 4 runs (168 atoms): 662 to 961 s each on 16 vCPUs (AMD EPYC)."]}